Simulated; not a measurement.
{"step": "CHCHCCHC* → CHCHCCC* + H*", "face": "η₂-CuAl(001)", "about": "Part of a network of reactions for the thermal atomic layer deposition of CuAl on itself. The slab was cut from the crystal at rev-vdW-DF2's lattice (a = 12.064, b = 4.085, c = 6.914 Å), and is 11.3 Å thick, with its lowest 70% of atoms held and Al and Cu outermost. That cell is monoclinic, with β = 124.9°. In rev-vdW-DF2 it had the lowest surface energy of 43 endings of 6 low-index faces that aren't polar, each in its smallest cell, at chemical potentials midway between those of the film's equilibria with its two neighbouring solids. In rev-vdW-DF2's tests of this slab with Cl, CO and an adatom, a finer k-mesh than the energies' moved an energy of adsorption by up to 0.02 eV (1.6%), a wider cell (where the site was the same) by 0.01 eV (1.1%), and more held layers by 0.05 eV (3.6%), where the percentages are of those energies' mean size. The film is taken to be this form of the crystal, though it may grow in another, or be amorphous.", "method": "Plane-wave PAW DFT in our DFT code. rev-vdW-DF2 made the structures and vibrations, from starts that learned potentials proposed, and r²SCAN+rVV10, optB88-vdW and RPBE are single points on those structures. optB88-vdW is close kin to rev-vdW-DF2, so their agreement shows little, and RPBE has no dispersion, so it binds large fragments too weakly. A star marks what is adsorbed. Each fragment is alone in its cell on a clean face, where a film that grows is crowded and rough. Energies are electronic, with no zero-point energy unless they say so. The slab is Al60Cu55, with its lowest 80 atoms held, in a cell of 1.23 nm² by 27.5 Å, with a dipole correction. Its k-mesh is 2×2 shifted for structures and 3×3 shifted for energies, which are extrapolated from a Gaussian smearing of 0.2 eV. Each energy had a search for lower electronic states. rev-vdW-DF2's also tested for a magnet, and the other methods have spin only where it found one. Wavenumbers are with the slab held still, so by the reduced mass the stretch of a bond to one of its atoms is too low, by up to about half where that atom is much the lighter. Reactants and products are each at their lowest found, and apart, from runs that aren't among those timed here. Atoms count as bonded within 1.22 times the sum of their covalent radii plus 0.1 Å, and hollows of different stacking aren't told apart.", "search": "The learned potential PET-MAD began 18 scans and 40 guesses with the bonds half made, and refined the lowest, which it also tried at 24 other places. Another learned potential climbed from 32 copies of the lowest tops. DFT tried 3 of the lowest paths, and a lower one may exist. Moves between sites and conformers are taken to be faster than the step. One calculator jumped between all these structures, which is the likely cause of any warning on its trajectory's energy.", "known_errors": ["Against 15 barriers of small molecules on Ru, Rh, Ir and NiAl, derived from measurements (three are those of functionals that match molecular beams, one of them RPBE), the mean absolute error was 0.41 eV (46% of the mean size) in rev-vdW-DF2, 0.50 (55%) in r²SCAN+rVV10, 0.35 (39%) in optB88-vdW and 0.16 (18%) in RPBE. On average rev-vdW-DF2 put the 7 from the gas 0.56 eV (77%) too low, the 5 splittings on the surface 0.29 eV (31%) too low and the 3 recombinations 0.28 eV (22%) too high. In rev-vdW-DF2, 29 differences between them of over 0.2 eV (0.87 on average) were 58% off, and 86% had the right sign. So rev-vdW-DF2 missed our pass mark (0.2 eV and 25%, with differences under 50% off and 85% right in sign). RPBE met it. Trends between faces are barely tested. No measured case had a halogen, a precursor or a large ligand, or was on Mo or a silicide.", "A random 162 steps were searched again on PET-MAD alone, about three times as hard and from another seed. In rev-vdW-DF2 its top was over 0.1 eV lower (about 14% of a typical barrier) in 24, and that much higher in 11. Only 10 of the lower ones were converged saddles that lead to the products, and those were at most 0.5 eV lower.", "As a test of the program alone, VASP made r²SCAN+rVV10 single points on the same structures for 1099 steps of smaller fragments without spin. Its barriers differed from our DFT code's by a mean 0.004 eV (0.6% of their mean size), and by at most 0.03."], "outcome": "The top is a saddle that was converged on DFT's forces, with a negative curvature along its mode. DFT relaxations from its two sides gave the structures before and after it. Those could stop at 0.05 eV/Å, so either may be a shelf and no true minimum.", "top_above_the_reactants_eV": {"rev-vdW-DF2": 1.54, "r²SCAN+rVV10": 1.68, "optB88-vdW": 1.47, "RPBE": 1.55, "range": "0.21 eV, 13% of their mean size (0.21 eV without RPBE)"}, "reaction_energy_eV": {"rev-vdW-DF2": 0.41, "r²SCAN+rVV10": 0.51, "optB88-vdW": 0.29, "RPBE": 0.33, "range": "0.22 eV, 57% of their mean size (0.22 eV without RPBE)", "signs": "agree"}, "rates": {"about": "By transition-state theory, at kT/h over the highest in free energy of the top and the two sides, with no tunnelling, diffusion or count of equivalent paths. Where two fragments meet, a constant is per site, and is to be multiplied by both coverages. The adsorbate's atoms vibrate harmonically on a rigid slab, with imaginary modes and those under 50 cm⁻¹ raised to that, which understates the entropy of what is loosely bound.", "°C": [200, 300, 400], "forward": {"rev-vdW-DF2_zero_point_change_to_the_top_eV": -0.16, "rev-vdW-DF2_prefactor_over_the_top_at_300_°C_per_s": "1.6e+13", "log10_rate_constant_per_s": {"rev-vdW-DF2": [-1.6, 1.0, 2.9], "r²SCAN+rVV10": [-3.1, -0.2, 1.9], "optB88-vdW": [-0.8, 1.7, 3.5], "RPBE": [-1.7, 1.0, 2.9], "range": [2.3, 1.9, 1.6], "range_without_RPBE": [2.3, 1.9, 1.6]}}, "backward": {"rev-vdW-DF2_zero_point_change_to_the_top_eV": -0.03, "rev-vdW-DF2_prefactor_over_the_top_at_300_°C_per_s": "9.1e+12", "log10_rate_constant_per_s": {"rev-vdW-DF2": [1.2, 3.3, 4.8], "r²SCAN+rVV10": [0.9, 3.0, 4.5], "optB88-vdW": [0.7, 2.9, 4.4], "RPBE": [0.3, 2.5, 4.1], "range": [0.9, 0.8, 0.7], "range_without_RPBE": [0.5, 0.4, 0.4]}}}, "in_rev-vdW-DF2": {"apart": {"CHCHCCHC*": "C to 2 Al and 1 Cu; C to 1 Al and 1 Cu (×2)", "CHCHCCC*": "C to 2 Al; C to 1 Al and 1 Cu (×2)", "H*": "H to 1 Al"}, "along_the_path": {"before": {"eV_against_the_top_on_the_structures_mesh": -1.47, "parting_C2–H3_Å": 1.1, "bonded": "C to 2 Al and 2 Cu; C to 1 Al (×3)"}, "top": {"eV_against_the_top_on_the_structures_mesh": 0.0, "parting_C2–H3_Å": 1.72, "bonded": "C to 1 Al and 2 Cu; C to 1 Al (×3); H to 1 Al"}, "after": {"eV_against_the_top_on_the_structures_mesh": -0.25, "parting_C2–H3_Å": 2.55, "bonded": "C to 1 Al and 1 Cu; C to 1 Al (×3); H to 1 Al"}}, "at_the_top": {"bonds_to_the_slab_Å": {"C1–Al(s)": [1.92], "C1–Cu(s)": [1.98, 2.24], "C2–Al(s)": [2.36], "H3–Al(s)": [1.68], "C4–Al(s)": [2.02], "C7–Al(s)": [1.96]}, "own_bonds_Å": {"C1–C2": 1.36, "C2–C4": 1.33, "C4–C5": 1.43, "C5–H6": 1.1, "C5–C7": 1.37, "C7–H8": 1.1}, "bader_charge_e": -2.98, "bader_charges_e": {"C1": -1.01, "C2": -0.27, "H3": -0.51, "C4": -0.53, "C5": 0.0, "H6": 0.03, "C7": -0.7, "H8": 0.01}, "work_function_eV": {"clean": 4.09, "with_it": 4.4}, "d_band_centre_of_the_bonded_atoms_when_clean_eV": -3.68, "largest_move_of_a_slab_atom_Å": 0.39, "wavenumbers_cm-1": "732i 90 168 194 253 334 347 385 449 482 583 648 695 756 916 928 1129 1253 1308 1409 1469 1591 2961 2998", "structure_Å": "C1 0.00 0.00 0.86; C2 0.42 -1.07 1.59; H3 -0.95 -2.10 1.75; C4 1.47 -1.83 1.86; C5 1.71 -3.00 2.65; H6 1.41 -2.93 3.70; C7 2.26 -4.17 2.18; H8 2.39 -4.96 2.92; Cu(s) 0.04 -0.68 -1.27; Al(s) -1.43 1.05 0.11; Cu(s) 1.25 1.25 -0.03; Al(s) 2.27 -1.16 0.14; Al(s) -1.15 -2.71 0.20; Al(s) 2.42 -4.66 0.28"}}, "run_times": ["a search for a fragment's poses with the learned potential PET-MAD (123 atoms): 875 s on 16 vCPUs (AMD EPYC).", "a search for a step's saddles with the learned potential PET-MAD (123 atoms): 3,071 s on 16 vCPUs (Intel Xeon).", "rev-vdW-DF2 search for a saddle and its ends in our DFT code, with the learned potential PET-MAD choosing the steps, 2 runs (123 atoms): 535 to 1,889 s each on 16 vCPUs (AMD EPYC).", "rev-vdW-DF2 relaxation of a slab in our DFT code (115 atoms): 109 s on 16 vCPUs (Intel Xeon).", "rev-vdW-DF2 single point on a slab in our DFT code, with a search for lower electronic states, 3 runs (115 to 123 atoms): 61 to 696 s each on 16 vCPUs (AMD EPYC, Intel Xeon).", "r²SCAN+rVV10 single point on a slab in our DFT code, with a search for lower electronic states, 2 runs (115 to 123 atoms): 171 to 332 s each on 16 vCPUs (AMD EPYC).", "optB88-vdW single point on a slab in our DFT code, with a search for lower electronic states, 2 runs (115 to 123 atoms): 120 to 266 s each on 16 vCPUs (AMD EPYC, Intel Xeon).", "RPBE single point on a slab in our DFT code, with a search for lower electronic states, 2 runs (115 to 123 atoms): 43 to 69 s each on 16 vCPUs (AMD EPYC).", "searches for saddles and their ends with a learned potential, and not DFT (123 atoms): 18 s on one shared H100.", "rev-vdW-DF2 force constants of an adsorbate by finite differences in our DFT code, 2 runs (123 atoms): 607 to 1,099 s each on 16 vCPUs (AMD EPYC, Intel Xeon)."]}